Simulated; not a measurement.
{"formula": "C14H9BrN2O2", "space_group": "P2_1", "property": "Bader charges", "method": {"name": "r²SCAN+rVV10, with Bader's analysis of the density", "program": "our DFT code", "known_error": "In our tests on over 100 crystals, our DFT code's and VASP's mean charges of an element differed by 0.01 e in the median, and by about 0.3 e at most, in perchlorates, where our DFT code's match a calculation with all the electrons."}, "notes": ["Sites are numbered by element in the order of the structure's list, and are given only where an element's atoms differ by 0.05 e or more.", "A Bader charge is not an oxidation state: in a salt it's usually smaller, and in an alloy it also counts how the atoms share the space.", "Our own script averages the atoms' charges, and gives any maximum of the density on a bond between two like atoms of a non-metal or metalloid to those atoms.", "The remaining notes are on the crystal's structure and ground state.", "In a crystal of molecules, the gap in r²SCAN+rVV10 was typically 35 to 45% narrower than by G₀W₀ in our tests."], "structure": {"cell": {"a": 6.255, "b": 4.985, "c": 19.01, "beta": 97.92}, "sites": [["C", "2a", 0.0076, 0.0222, 0.3725], ["C", "2a", 0.0235, 0.882, 0.8001], ["C", "2a", 0.0377, 0.1934, 0.7264], ["C", "2a", 0.0466, 0.7992, 0.0817], ["C", "2a", 0.0689, 0.6742, 0.8524], ["C", "2a", 0.0934, 0, 0.1315], ["C", "2a", 0.0753, 0.7198, 0.5876], ["C", "2a", 0.1239, 0.4002, 0.6841], ["C", "2a", 0.164, 0.2737, 0.9532], ["C", "2a", 0.2827, 0.6443, 0.887], ["C", "2a", 0.291, 0.792, 0.6046], ["C", "2a", 0.3269, 0.443, 0.938], ["C", "2a", 0.34, 0.4756, 0.6998], ["C", "2a", 0.4244, 0.6724, 0.66], ["H", "2a", -0.0261, 0.8142, 0.5437], ["H", "2a", 0.1741, 0.9589, 0.386], ["H", "2a", 0.1714, 0.6621, 0.0699], ["H", "2a", 0.2, 0.1183, 0.9929], ["H", "2a", 0.2559, 0.0271, 0.1586], ["H", "2a", 0.3891, 0.9281, 0.8345], ["H", "2a", 0.4434, 0.3772, 0.7424], ["H", "2a", 0.4087, 0.2324, 0.3279], ["H", "2a", 0.4903, 0.4208, 0.965], ["O", "2a", 0.1791, 0.4273, 0.2304], ["O", "2a", 0.445, 0.8027, 0.8731], ["N", "2a", 0.169, 0.6362, 0.2797], ["N", "2a", 0.1633, 0.0412, 0.7761], ["Br", "2a", 0.4075, 1.0599, 0.5499]], "relaxed_in": "r²SCAN+rVV10", "starting_structure": "a measured one from the Crystallography Open Database"}, "values": {"mean_charges_e": {"C": 0.19, "H": 0.14, "O": -1.0, "N": -0.93, "Br": -0.07}, "charges_of_unlike_sites_e": {"C1": -0.02, "C2": 1.18, "C3": 1.05, "C4": -0.03, "C5": 0.03, "C6": -0.02, "C7": 0.01, "C8": 0.01, "C9": -0.03, "C10": 0.59, "C11": -0.12, "C12": -0.01, "C13": -0.01, "C14": 0.03, "H1": 0.09, "H2": 0.09, "H3": 0.07, "H4": 0.07, "H5": 0.09, "H6": 0.63, "H7": 0.08, "H8": 0.1, "H9": 0.06, "O1": -0.79, "O2": -1.21, "N1": -0.58, "N2": -1.28}, "mean_basin_volumes_Å3": {"C": 10.0, "H": 6.0, "O": 15.6, "N": 15.2, "Br": 34.8}}, "ground_state": {"method": "r²SCAN+rVV10", "program": "our DFT code", "energy_above_hull_meV_per_atom": 322, "magnetic_order": "none"}, "notes_on_the_results": {"notes": ["The remaining notes are on the crystal's structure and ground state.", "Its volume ends 7% smaller than in the measured structure from which it began. The calculation leaves out thermal and zero-point expansion."]}, "run_times": {"this_property": ["Our DFT code, r²SCAN+rVV10 single point with Bader charges (56 atoms, 72 k-points): 43 s on 16 vCPUs (AMD EPYC)."]}}